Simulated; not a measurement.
{"formula": "RbNp(SO4)2", "space_group": "P2_1/c", "property": "electric field gradients and quadrupole couplings", "method": {"name": "r²SCAN+U (U = 1 eV on Np)", "program": "dft", "known_error": "In our tests on 74 crystals, none a known magnet or with a U, 83 quadrupole couplings lay typically 10% from the measured ones, but small ones can be far off, and in four salts with nearly degenerate d orbitals Fe's Mössbauer splittings were mostly 1.6 to 3 times too large."}, "notes": ["The gradients are for atoms at rest. Vzz is the tensor's principal value of largest size. A coupling is the size of eQVzz/h, for the isotope's tabulated quadrupole moment Q (Stone, IAEA, INDC(NDS)-0833, 2021). A site's number counts its element's sites in the structure's order.", "Spin–orbit coupling is left out, which can move the gradients at and beside Np. In our tests it moved some heavy elements' by next to nothing, and Bi's in Bi₂Se₃ by over half.", "The gradients are those of the magnetic state, whose order, uneven filling of the orbitals or slight distortion can give a site a gradient or an asymmetry that the structure's symmetry forbids. Where it makes a site's atoms differ, the largest is given. An NQR line leaves out the hyperfine field of that order, which would split it.", "The remaining notes are on the crystal's structure and ground state.", "The ground state's moments on neptunium are the spins alone, without the orbital moments that spin–orbit coupling brings. The real moments on neptunium, and their order, may be quite different, or they may vanish.", "With spin–orbit coupling a gap in r²SCAN+U is usually too narrow, so it needn't be nearer the real one than the gap without.", "r²SCAN+U can choose the wrong magnetic order, or give one to a crystal that really has none."], "caution": "Some of these results are doubtful; see the notes after them.", "values": {"sites": {"Rb": {"Vzz_1e21_V_per_m2": 1.42, "asymmetry": 0.81, "Vzz_axis": "at 88° to its shortest bond (to O)", "isotope": "87Rb", "quadrupole_coupling_size_MHz": 4.57, "highest_NQR_line_MHz": 2.52}, "Np": {"Vzz_1e21_V_per_m2": null}, "S1": {"Vzz_1e21_V_per_m2": 0.57, "asymmetry": 0.72, "isotope": "33S", "quadrupole_coupling_size_MHz": 0.959, "highest_NQR_line_MHz": 0.52}, "S2": {"Vzz_1e21_V_per_m2": 1.55, "asymmetry": 0.13, "isotope": "33S", "quadrupole_coupling_size_MHz": 2.6, "highest_NQR_line_MHz": 1.31}, "O1": {"Vzz_1e21_V_per_m2": 12.7, "asymmetry": 0.14, "isotope": "17O", "quadrupole_coupling_size_MHz": 7.88, "highest_NQR_line_MHz": 2.35}, "O2": {"Vzz_1e21_V_per_m2": 13.3, "asymmetry": 0.14, "isotope": "17O", "quadrupole_coupling_size_MHz": 8.25, "highest_NQR_line_MHz": 2.47}, "O3": {"Vzz_1e21_V_per_m2": 12.8, "asymmetry": 0.19, "isotope": "17O", "quadrupole_coupling_size_MHz": 7.93, "highest_NQR_line_MHz": 2.36}, "O4": {"Vzz_1e21_V_per_m2": 13.3, "asymmetry": 0.18, "isotope": "17O", "quadrupole_coupling_size_MHz": 8.21, "highest_NQR_line_MHz": 2.45}, "O5": {"Vzz_1e21_V_per_m2": 12.6, "asymmetry": 0.2, "isotope": "17O", "quadrupole_coupling_size_MHz": 7.78, "highest_NQR_line_MHz": 2.32}, "O6": {"Vzz_1e21_V_per_m2": 13.1, "asymmetry": 0.18, "isotope": "17O", "quadrupole_coupling_size_MHz": 8.12, "highest_NQR_line_MHz": 2.42}, "O7": {"Vzz_1e21_V_per_m2": 12.6, "asymmetry": 0.24, "isotope": "17O", "quadrupole_coupling_size_MHz": 7.8, "highest_NQR_line_MHz": 2.31}, "O8": {"Vzz_1e21_V_per_m2": 12.8, "asymmetry": 0.17, "isotope": "17O", "quadrupole_coupling_size_MHz": 7.91, "highest_NQR_line_MHz": 2.36}}}, "structure": {"cell": {"a": 9.222, "b": 5.399, "c": 15.277, "beta": 114.15}, "sites": [["Rb", "4e", 0.2352, 0.2356, 0.3787], ["Np", "4e", 0.2704, 0.6868, 0.1346], ["S", "4e", 0.0334, 0.24, 0.1012], ["S", "4e", 0.4941, 0.2264, 0.1423], ["O", "4e", 0.0681, 0.0612, 0.674], ["O", "4e", 0.0877, 0.502, 0.6491], ["O", "4e", 0.1227, 0.1946, 0.5425], ["O", "4e", 0.1387, 0.7245, 0.4594], ["O", "4e", 0.3306, 0.71, 0.3093], ["O", "4e", 0.4278, 0.5016, 0.5877], ["O", "4e", 0.4332, 0.2373, 0.7189], ["O", "4e", 0.4468, 0.0544, 0.5788]], "relaxed_in": "r²SCAN+U (U = 1 eV on Np)", "starting_structure": "a measured one from the Crystallography Open Database"}, "ground_state": {"method": "r²SCAN+U", "program": "dft", "energy_above_hull_meV_per_atom": 0, "magnetic_order": "ferromagnetic", "kind_of_order_is_decided_in_this_method": false}, "notes_on_the_results": {"notes": ["In 10²¹ V/m², Vzz comes out as −28.5 (asymmetry 0.23) at Np. That isn't given as a value, since the f shell may be partly filled, and this calculation can't be relied on for which of its orbitals are filled.", "Where the asymmetry is near 1, Vzz's sign and axis say little.", "The remaining notes are on the crystal's structure and ground state.", "The magnetic order is undecided, since the lowest states are too close to rank with confidence.", "The electrons with a U may settle in several states, and this is the lowest that a search found in this cell.", "The ground state's band edges weren't searched for again with spin–orbit coupling, so its gap with that may be too wide."]}, "run_times": {"this_property": ["r²SCAN+U single point with electric field gradients (48 atoms, 60 k-points, spin-polarised): 1.9 min on 16 vCPUs (AMD EPYC)."]}}